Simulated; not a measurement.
{"formula": "Zr5Sb3", "space_group": "Pnma", "property": "Mössbauer parameters", "of": {"nucleus": "121Sb"}, "method": {"name": "r²SCAN", "program": "dft", "known_error": "In our tests its isomer shifts missed 16 measured ones by 0.5 mm/s on average, and its quadrupole couplings missed 83 measured ones of various elements, three of them Sb's, by 10% in the median."}, "notes": ["The parameters are for atoms at rest. Velocities are for the γ ray of 37.13 keV. The coupling is eQVzz, for the ground level's tabulated quadrupole moment Q of −543 mb (Stone, IAEA, INDC(NDS)-0833, 2021). A site's number counts its element's sites in the structure's order.", "The isomer shift is against InSb, from the density at the nucleus by a straight line that is fitted to the measured shifts of 16 sites. In our tests that line put InSb itself at +0.47 mm/s, and not at zero. How well it ranks similar crystals hasn't been tested.", "Spin–orbit coupling is left out, which can move the gradients at and beside Sb. In our tests it moved some heavy elements' by next to nothing, and Bi's in Bi₂Se₃ by over half."], "values": {"sites": {"Sb1": {"isomer_shift_mm_per_s": 2.06, "quadrupole_coupling_mm_per_s": -2.85, "Vzz_1e21_V_per_m2": 6.49, "asymmetry": 0.27, "Vzz_axis": "towards a neighbouring Zr"}, "Sb2": {"isomer_shift_mm_per_s": 2.17, "quadrupole_coupling_mm_per_s": 2.11, "Vzz_1e21_V_per_m2": -4.81, "asymmetry": 0.31, "Vzz_axis": "at 58° to its shortest bond (to Zr)"}}, "mean_isomer_shift_mm_per_s": 2.13}, "structure": {"cell": {"a": 10.848, "b": 8.837, "c": 7.609}, "sites": [["Zr", "4c", 0.0037, 0.25, 0.0276], ["Zr", "4c", 0.2342, 0.25, 0.3187], ["Zr", "4c", 0.2892, 0.25, 0.8297], ["Zr", "8d", 0.0539, 0.0558, 0.6996], ["Sb", "4c", 0.4761, 0.25, 0.0893], ["Sb", "8d", 0.1779, 0.5084, 0.0664]], "relaxed_in": "r²SCAN", "starting_structure": "a calculated one from the Materials Project"}, "ground_state": {"method": "r²SCAN", "program": "dft", "energy_above_hull_meV_per_atom": 12, "magnetic_order": "none"}, "notes_on_the_results": {"notes": ["By Löwdin's projections, Sb1's valence shell holds 1.46 s and 3.74 p electrons, of which the p orbital along the axis of Vzz holds 1.23 electrons, and the two across it 1.25 each on average; Sb2's valence shell holds 1.49 s and 3.76 p electrons, of which the p orbital along the axis of Vzz holds 1.27 electrons, and the two across it 1.24 each on average. These counts move charge from anions to cations, so they compare only between sites with like neighbours, and to about 0.03 electron. In our tests an imbalance of under 0.2 electron followed the gradient poorly. In a few test crystals an s electron was worth about −19 mm/s of shift, and a p electron +1."]}, "run_times": {"this_property": ["r²SCAN single point with electric field gradients, 2 runs (32 atoms): 15 s (72 k-points) and 38 s (144 k-points) on 16 vCPUs (AMD EPYC).", "r²SCAN single point (32 atoms, 120 k-points): 67 s on 16 vCPUs (AMD EPYC).", "Together these used 32 vCPU-minutes."]}}